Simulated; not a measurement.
{"title": "A matched pair for the selective deposition of Ru: Ru(cymene)(chd), with aniline as the inhibitor, on Ru(0001) and on SiOCH", "precursor": "Ru(cymene)(chd) [(1,3-cyclohexadiene)(p-cymene)ruthenium]", "inhibitor": "aniline", "co-reactant": "H₂ [hydrogen]", "series": ["Selective deposition: each precursor, after aniline, on two surfaces. The first is bare Ru(0001), and the second is methylated amorphous SiO₂ (a model of SiOCH), with 2.8 Si–CH₃ and 1.4 OH per nm²", "Selective deposition: Ru(cymene)(chd) [(1,3-cyclohexadiene)(p-cymene)ruthenium], after each inhibitor, on two surfaces. The first is bare Ru(0001), and the second is methylated amorphous SiO₂ (a model of SiOCH), with 2.8 Si–CH₃ and 1.4 OH per nm²"], "method": "Plane-wave PAW DFT, on periodic slabs. Learned potentials quenched any glass and proposed the poses and paths, and r²SCAN+rVV10 refined the lowest, so it gives the structures, bond lengths and charges. The other functionals' energies are single points on those structures, with hybrids only where the slab has a gap. A lower pose or path may exist, and only a few sorts of first reaction were searched. On a layer those were up to three sorts at what is left of the surface, and one attack on the inhibitor.", "known_errors": "Such calculations failed our test of whether they predict a measured selectivity. A kinetic rule, which we fixed beforehand, turned their energies into a call of growth on one surface, on the other, or with no selectivity. It was right for 22 of 50 published cases (44%), where always saying “no selectivity” is right for 25. Of the 25 selective cases it got 6 and had 3 backwards, and it called 9 of the other 25 selective. Where all the functionals agreed it was right for 19 of 38. On 24 further cases it got 11, as does that same guess. This tests the slabs, the energies and that rule together, and says nothing of any one energy's accuracy. The simpler comparisons of rates that are given here weren't tested themselves, and neither they nor the methods' agreement should be read as a forecast of whether or where a film grows. Each surface is one small, ideal patch, which is taken to stay as it is. A rate is that of the most reactive site that was found, however scarce, so a face with few such sites can seem as reactive as one with many. Steps, grain boundaries, dirt, later reactions, the precursor's decomposition in the gas and the growth of nuclei are left out, so a ratio of first steps' rates isn't a film's selectivity. This method's transition states missed our check against measurements: r²SCAN+rVV10 put 18 of 19, mostly of small molecules on silicon and metals, lower against the gas than experiments do, and was off by 0.38 eV on average (76% of their mean size, or 3.7 decades in a rate at 250 °C), and rev-vdW-DF2 by 0.30 eV (59%). A second check judged r²SCAN+rVV10's mean errors by pass marks that we fixed beforehand. Its measurements are mostly of small molecules, and its desorptions mostly of weakly bound ones, near 200 K. The 55 free-energy barriers to desorption from metals were 22% off, mostly too high, which passes, but is no better than guessing one value for all (rev-vdW-DF2 was 30% off, mostly too low, and misses). Without Au and Ag r²SCAN+rVV10's error is 32%, which would miss. The 31 on bare oxides and graphite were 18% off, which passes (rev-vdW-DF2 was 29% off, and misses). The 20 prefactors of desorption were 1.5 decades off, mostly too high, which only just passes, but is no better than guessing one value for all. The 16 free-energy barriers to a first reaction on metals were 26% off, mostly too low, which misses (rev-vdW-DF2 was 26% off, mostly too low, and misses). The 14 free-energy barriers to a layer's decomposition on metals were 51% off, mostly too high, which misses, and is no better than guessing one value for all (rev-vdW-DF2 was 50% off, and misses). The worst was four times too high, in a perfect layer that left its fragments no free site, and 3 more layers gave no value. The 10 chances that a precursor reacts at a collision were 4.2 decades off, too high in 8, which misses, and is no better than guessing one value for all (rev-vdW-DF2 was 4.0 decades off, too high in 8, and misses). About half of those references are our estimates from the dose that saturates a face, whereas the calculation is for its best site. The 12 chances that H₂ or CH₄ reacts at a collision with a metal were 1.6 decades off, too high in 12, which passes (rev-vdW-DF2 was 1.0 decades off, too high in 10, and passes). The 43 full layers' densities were 27% off, which misses. On metals the outcome was right for 42 of 43 molecules that react on heating, and 18 of 27 that leave whole, which misses. Another 5 of its slowest cases hadn't ended. No rate was checked for a precursor of Mo, Ru or Hf, on a native oxide, or for any precursor on a layer. The SiOCH slab may not be in its lowest form. ", "definitions": "Energies are electronic ones, in eV, with no zero-point term. A binding energy, a top and a reaction energy count from the surface and the molecule apart, and are negative where they lie lower. A reaction's top is its highest saddle, or what stands in for one, and its products may lie higher still. Its barrier is that top above the whole molecule's bound state, as it's given. No barrier was searched between that state and the gas or a path's start, so the desorption barrier is taken as the binding's size. A reaction's values are those of the site where its path was followed, and its product may lie lower at another. A table of the fastest reaction's rates takes each method's own fastest at each temperature. But on a layer each reaction's way in from the gas was followed too, and gives the top where it's the harder step. A layer's loss counts from the intact layer, with any co-reactant apart. It's that of one of the better-held molecules, so a weaker one may go sooner, and the last ones later. A method that has no value for it is given r²SCAN+rVV10's in the fates. Those and the uptakes are a freshly dosed layer's, before any co-reactant. A star marks what is bound to the surface, and ·H a molecule or ligand that has taken up a hydrogen.", "rates": {"about": "Rates are by transition-state theory, from each named method's energies on r²SCAN+rVV10's structures, with a value for each temperature. The spread is the range of the methods' logarithms. rev-vdW-DF2 and optB88-vdW are close kin, so their agreement shows little. Gases are ideal, with their translation, rigid rotation, symmetry number and spin. Calculated vibrations are r²SCAN+rVV10's harmonic ones, of the whole molecule and of the surface's light atoms that it engages. A small imaginary one counts as real, and any under 50 cm⁻¹ is raised to that. Estimated vibrations come from a rule of ours, which turns a gas's rigid motions into soft vibrations and is fitted to calculated ones, so their prefactors are only typical ones. On 919 calculated states, most of them outside that fit, it misses the free energy's thermal part by 12% on average (about 13-fold in a rate at 280 °C), and by far more with bulky ligands, so it's shifted to match a like calculated state where there is one. For a bulky precursor that is bonded or reacting on an insulator's layer, that shift instead comes from fits of ours to how tightly its structure is held, made on about 4,000 calculated states. With each face left out in turn, they miss those states' thermal part by 5% on average (about threefold in a rate at 250 °C). They're less sure in the most crowded states, and at a top that is no saddle. On a conductor's layer the same fits are used, and are less sure, since they were made on insulators. They're corrected there by half of their mean miss on the clean face, for that precursor or else for others. Every site is taken to cover 0.2 nm², to match the calculated one, to ignore its neighbours and to trap each molecule that strikes it while it's empty. Desorption follows from that by detailed balance. “At once” marks a constant over kT/h, about 10¹³ s⁻¹, where this theory fails and no spread is given. A reaction's rate is how fast an unreacted site is converted for good, if that were its only reaction. A product can fall back until its by-product leaves, or until a further step uses it up, which is assumed to take a second. Only the time that a site spends unreacted is counted, so a rate can exceed that step's. A layer's group that leaves as a molecule counts as lost only once it's in the gas. An H atom that splits off an arriving molecule on a metal is assumed not to return. The rate includes the wait for a molecule, so it can't exceed the collisions, and methods that all reach that limit may still differ on the barrier. Tunnelling, other conformers and a weakly bound molecule's free gliding are left out, so the spread isn't the whole error. These are single steps on an ideal face, and not rates of growth.", "celsius": [150, 250, 350], "pressures_Pa": {"precursor": 10, "inhibitor": 100, "co-reactant": 100}}, "surfaces": {"Ru(0001)": {"is": "bare Ru(0001)", "work_function_eV": {"r²SCAN+rVV10": 5.15}}, "SiOCH": {"is": "methylated amorphous SiO₂ (a model of SiOCH), with 2.8 Si–CH₃ and 1.4 OH per nm²", "note": "This is one patch of 1.5 nm² of one glass, whose sites differ from each other and from other patches'. It has strained small rings, and hollows about 5 Å deep. Its methyls are all on top, where a real low-k film also has them inside, and often pores.", "slab's_band_edges_from_the_vacuum_eV": {"r²SCAN+rVV10": {"highest_filled": -7.73, "lowest_empty": -1.43}, "HSE06-D3(BJ)": {"highest_filled": -8.57, "lowest_empty": -1.24}}}}, "precursor_on_the_clean_surfaces": {"SiOCH": {"cell": "1.45 nm², 109 atoms before the gas, 1×1 k-points and 540 eV", "doubts": ["Some of these results are doubtful; see the notes after them."], "whole_molecule": {"held_by": "no bond or hydrogen bond, going by distances", "shortest_distances_Å": {"its Ru to the face's H": 2.81}, "bader_charge_of_the_bound_molecule_e": 0.04, "binding_energy_eV": {"r²SCAN+rVV10": -0.93, "rev-vdW-DF2": -0.79, "optB88-vdW": -1.23, "HSE06-D3(BJ)": -1.02, "ωB97M-V": -1.08, "spread": "0.44 eV (47%)"}, "vibrations": "calculated", "desorption": {"log10_prefactor_per_second_at_250_C": 19.1, "log10_rate_constant_per_second": {"r²SCAN+rVV10": [9.4, 11.3, 12.5], "rev-vdW-DF2": [11.0, 12.6, "at once"], "optB88-vdW": [5.9, 8.4, 10.1], "HSE06-D3(BJ)": [8.3, 10.4, 11.8], "ωB97M-V": [7.6, 9.8, 11.3], "spread": [5.1, 4.2, null]}}}, "fastest_reaction_by_r²SCAN+rVV10_at_250_C": {"equation": "O–H* + Ru(cymene)(chd) → O–Ru(cymene)(chd·H)*", "doubts": ["Some of these results are doubtful; see the notes after them."], "sort": "addition of the face's O–H to its chd ligand and its Ru", "lengths_at_its_top_Å": {"O–H, parting": 1.87, "H–C, forming": 1.14, "Ru–O, forming": 2.92}, "bader_charge_of_the_gas's_atoms_at_its_end_e": 0.72, "vibrations": "calculated", "log10_prefactor_per_second_at_250_C": 12.0, "notes_on_the_results": {"doubts": ["By r²SCAN+rVV10 at 250 °C its product mostly falls back, so its rate rests on the assumed further step, and would be higher if that is quicker."]}}, "other_reactions": [{"equation": "O–H* + Ru(cymene)(chd) → O–Ru(chd)(cymene·H)*", "notes_on_the_results": {"doubts": ["At 250 °C its product mostly falls back.", "A path with a saddle 0.11 eV lower was passed over, for its poorer product or its other stages."]}}, {"equation": "Ru(cymene)(chd) → Ru(cymene)* + chd", "doubts": ["Some of these results are doubtful; see the notes after them."], "r²SCAN+rVV10": {"reaction_energy_with_the_by_product_in_the_gas_eV": 3.01}, "notes_on_the_results": {"doubts": ["Its saddle is that of one stage of the reaction, and wasn't joined to the reactants and the product, so a higher one may lie on the way."]}}], "notes_on_the_results": {"doubts": ["D3's coefficients for Ru switch near these structures, by a step of about 0.13 eV for each such atom, so HSE06-D3(BJ)'s values are less sure."]}}}, "inhibitor_on_the_clean_surfaces": {"Ru(0001)": {"cell": "1.01 nm², 64 atoms before the gas, 3×3 k-points and 510 eV", "whole_molecule": {"held_by": "3 bonds between its C and the face's Ru and 1 bond between its N and the face's Ru", "shortest_distances_Å": {"its C to the face's Ru": 2.15, "its N to the face's Ru": 2.21}, "its_most_stretched_bond": "C–C, by 4%", "bader_charge_of_the_bound_molecule_e": -0.29, "binding_energy_eV": {"r²SCAN+rVV10": -3.48, "rev-vdW-DF2": -3.03, "optB88-vdW": -2.75, "spread": "0.73 eV (21%)"}, "vibrations": "calculated", "desorption": {"log10_prefactor_per_second_at_250_C": 19.0, "log10_rate_constant_per_second": {"r²SCAN+rVV10": [-22.2, -14.3, -8.9], "rev-vdW-DF2": [-16.8, -10.0, -5.3], "optB88-vdW": [-13.5, -7.2, -3.0], "spread": [8.7, 7.1, 5.9]}}}, "fastest_reaction_by_r²SCAN+rVV10_at_250_C": {"equation": "aniline → NHPh* + H*, by N–H scission", "doubts": ["Some of these results are doubtful; see the notes after them."], "sort": "scission of its N–H bond", "lengths_at_its_top_Å": {"N–H, parting": 1.45}, "bader_charge_of_the_gas's_atoms_at_its_end_e": -1.01, "barrier_eV": {"r²SCAN+rVV10": 0.95, "rev-vdW-DF2": 0.91, "optB88-vdW": 0.94, "spread": "0.04 eV (4%)"}, "top_eV": {"r²SCAN+rVV10": -2.53, "rev-vdW-DF2": -2.12, "optB88-vdW": -1.8, "spread": "0.73 eV (29%)"}, "vibrations": "calculated and estimated", "log10_prefactor_per_second_at_250_C": 13.3, "notes_on_the_results": {"doubts": ["By r²SCAN+rVV10 at 250 °C its H could return within a second, so its rate holds only if that H is carried off.", "Its reaction energy is that of a lower form of the product, to which no way was calculated."]}}, "log10_rate_of_the_fastest_reaction_per_site_per_second": {"r²SCAN+rVV10": [4.1, 5.3, 5.3], "rev-vdW-DF2": [4.6, 5.3, 5.3], "optB88-vdW": [4.2, 5.3, 5.3], "spread": [0.5, 0.0, 0.0]}, "other_reactions": [{"equation": "aniline → C₆H₆N* + H*, by C–H scission"}]}, "SiOCH": {"cell": "1.45 nm², 109 atoms before the gas, 1×1 k-points and 540 eV", "whole_molecule": {"held_by": "1 hydrogen bond between its N and the face's H and 1 hydrogen bond between its H and the face's O", "shortest_distances_Å": {"its N to the face's H": 1.87, "its H to the face's O": 2.24}, "bader_charge_of_the_bound_molecule_e": 0.06, "binding_energy_eV": {"r²SCAN+rVV10": -0.93, "rev-vdW-DF2": -0.91, "optB88-vdW": -1.13, "HSE06-D3(BJ)": -1.05, "ωB97M-V": -0.98, "spread": "0.22 eV (24%)"}, "vibrations": "calculated", "desorption": {"log10_prefactor_per_second_at_250_C": 17.6, "log10_rate_constant_per_second": {"r²SCAN+rVV10": [7.8, 9.7, 10.9], "rev-vdW-DF2": [8.1, 9.9, 11.1], "optB88-vdW": [5.4, 7.8, 9.3], "HSE06-D3(BJ)": [6.3, 8.5, 9.9], "ωB97M-V": [7.2, 9.2, 10.5], "spread": [2.7, 2.1, 1.8]}}}, "fastest_reaction_by_r²SCAN+rVV10_at_250_C": {"equation": "aniline → NHPh* + H*, by N–H scission, opening one of the face's Si–O bonds", "doubts": ["Some of these results are doubtful; see the notes after them."], "sort": "scission of its N–H bond", "lengths_at_its_top_Å": {"N–H, parting": 1.48, "O–Si, parting": 1.95, "H–O, forming": 1.08, "N–Si, forming": 1.84}, "bader_charge_of_the_gas's_atoms_at_its_end_e": -0.11, "barrier_eV": {"r²SCAN+rVV10": 1.51, "rev-vdW-DF2": 1.56, "optB88-vdW": 1.6, "HSE06-D3(BJ)": 1.48, "ωB97M-V": 1.52, "spread": "0.12 eV (8%)"}, "top_eV": {"r²SCAN+rVV10": 0.58, "rev-vdW-DF2": 0.65, "optB88-vdW": 0.48, "HSE06-D3(BJ)": 0.43, "ωB97M-V": 0.53, "spread": "0.22 eV (38%)"}, "vibrations": "calculated", "log10_prefactor_per_second_at_250_C": 12.2, "notes_on_the_results": {"doubts": ["By r²SCAN+rVV10 at 250 °C its product mostly falls back, so its rate rests on the assumed further step, and would be higher if that is quicker."]}}, "log10_rate_of_the_fastest_reaction_per_site_per_second": {"r²SCAN+rVV10": [-7.3, -8.1, -7.2], "rev-vdW-DF2": [-9.6, -8.7, -7.4], "optB88-vdW": [-7.5, -7.0, -5.9], "HSE06-D3(BJ)": [-6.1, -7.3, -6.7], "ωB97M-V": [-6.7, -7.5, -7.1], "spread": [3.5, 1.7, 1.5]}, "other_reactions": [{"equation": "OH* + aniline → NHPh* + H₂O", "r²SCAN+rVV10": {"reaction_energy_with_the_by_product_in_the_gas_eV": 0.24}}]}}, "inhibitor_layers": {"Ru(0001)": {"form": "a layer of C₆H₆N from aniline, held by N–Ru and C–Ru bonds (aniline → C₆H₆N* + ½ H₂)", "molecules_in_the_cell": 3, "molecules_per_nm2": 1.9, "height_Å": 2.6, "bonds_to_the_face": {"N–Ru": {"for_each_molecule": 1.0, "mean_Å": 2.14}, "C–Ru": {"for_each_molecule": 4.7, "mean_Å": 2.28}}, "share_of_the_face_hidden_from_above": 0.74, "widest_opening_from_above_Å": 3.6, "widest_opening_with_one_missing_Å": 6.8, "energy_of_adding_the_first_eV": {"r²SCAN+rVV10": -2.85, "rev-vdW-DF2": -2.47, "optB88-vdW": -2.26, "spread": "0.59 eV (21%)"}, "loss_by_H₂": {"equation": "C₆H₆N* + H₂ → aniline + H*", "doubts": ["Some of these results are doubtful; see the notes after them."], "top_eV": {"rev-vdW-DF2": -0.07, "optB88-vdW": 0.04}, "note": "In r²SCAN+rVV10 its top is crossed far faster than this, and the rate is set by the escape of what leaves.", "reaction_energy_with_the_by_product_adsorbed_eV": {"rev-vdW-DF2": -0.86, "optB88-vdW": -0.77}, "reaction_energy_with_the_by_product_in_the_gas_eV": {"r²SCAN+rVV10": 1.84, "rev-vdW-DF2": 1.58, "optB88-vdW": 1.45, "spread": "0.39 eV (21%)"}, "vibrations": "calculated", "log10_rate_per_molecule_per_second": {"r²SCAN+rVV10": [-14.5, -9.3, -6.3], "rev-vdW-DF2": [-10.7, -6.8, -4.2], "optB88-vdW": [-9.2, -5.6, -3.2], "spread": [5.3, 3.7, 3.1]}, "notes_on_the_results": {"doubts": ["The layer is crowded, in that its weakest molecule gains 0.5 eV less than a lone one in r²SCAN+rVV10. Any one molecule's loss can relieve that, so a fast loss may only thin the layer."]}}}, "SiOCH": {"form": "a layer of C₆H₆N and H from aniline, held by N–Si bonds, in which each molecule has opened one of the face's own bonds (aniline → C₆H₆N* + H*)", "doubts": ["Some of these results are doubtful; see the notes after them."], "height_Å": 5.3, "bonds_to_the_face": {"N–Si": {"for_each_molecule": 1.0, "mean_Å": 1.73}}, "hydrogen_bonds": {"the face's O–H to its N": {"for_each_molecule": 0.2, "mean_Å": 1.81}}, "share_of_the_face_hidden_from_above": 0.88, "widest_opening_from_above_Å": 2.2, "widest_opening_with_one_missing_Å": 3.1, "face's_protons_left_in_the_cell": {"O–H": 8}, "energy_of_adding_the_first_eV": {"r²SCAN+rVV10": -0.95, "rev-vdW-DF2": -0.88, "optB88-vdW": -1.04, "HSE06-D3(BJ)": -1.04, "ωB97M-V": -0.98, "spread": "0.16 eV (17%)"}, "notes_on_the_results": {"doubts": ["By r²SCAN+rVV10 this form wouldn't be taken up in 100 s at 100 Pa and then stay for a second, between 100 and 300 °C, so the layer may not form.", "Its first molecule's energy is -0.95 eV in r²SCAN+rVV10, where the separate calculation of its reactions on the clean face gave -0.54, at another site or in another pose or cell.", "The layer with a hole lies 0.5 eV above the best packing of as many molecules, and one of its face's atoms is 3.3 Å from its place on the clean face. So the hole may be more reactive than a site that was never filled."]}}}, "precursor_on_a_full_layer": {"Ru(0001)": {"cell": "1.57 nm², with 139 atoms in the slab and its layer, 2×2 k-points and a cutoff of 510 eV", "whole_molecule": {"held_by": "no bond or hydrogen bond, going by distances", "shortest_distances_Å": {"its H to the face's Ru": 2.6}, "height_of_its_Ru_above_the_undisturbed_layer's_highest_heavy_atom_Å": 2.9, "bader_charge_of_the_bound_molecule_e": -0.04, "binding_energy_eV": {"r²SCAN+rVV10": -1.2, "rev-vdW-DF2": -0.99, "optB88-vdW": -1.31, "spread": "0.32 eV (27%)"}, "vibrations": "estimated", "desorption": {"log10_prefactor_per_second_at_250_C": 18.9, "log10_rate_constant_per_second": {"r²SCAN+rVV10": [5.9, 8.4, 10.1], "rev-vdW-DF2": [8.4, 10.5, 11.8], "optB88-vdW": [4.7, 7.4, 9.3], "spread": [3.7, 3.1, 2.5]}}}, "fastest_reaction_by_r²SCAN+rVV10_at_250_C": {"equation": "Ru(cymene)(chd) → C₁₆H₂₁Ru* + H*, by C–H scission", "doubts": ["Some of these results are doubtful; see the notes after them."], "sort": "scission of one of its C–H bonds", "lengths_at_its_top_Å": {"C–H, parting": 1.66}, "barrier_eV": {"r²SCAN+rVV10": 0.98, "rev-vdW-DF2": 0.99, "optB88-vdW": 1.08, "spread": "0.10 eV (10%)"}, "top_eV": {"r²SCAN+rVV10": -0.22, "rev-vdW-DF2": 0.0, "optB88-vdW": -0.22, "spread": "0.22 eV (100%)"}, "reaction_energy_eV": {"r²SCAN+rVV10": -0.91, "rev-vdW-DF2": -0.54, "optB88-vdW": -0.71, "spread": "0.37 eV (41%)"}, "vibrations": "estimated", "log10_prefactor_per_second_at_250_C": 12.3, "notes_on_the_results": {"doubts": ["By r²SCAN+rVV10 at 250 °C its H could return within a second, so its rate holds only if that H is carried off."]}}, "log10_rate_of_the_fastest_reaction_per_site_per_second": {"r²SCAN+rVV10": [1.3, 0.5, 0.0], "rev-vdW-DF2": [-1.3, -1.6, -1.8], "optB88-vdW": [1.2, 0.5, 0.0], "spread": [2.6, 2.1, 1.8]}}, "SiOCH": "It wasn't calculated, since this layer isn't shown to stay at any of these temperatures, by any of the methods."}, "precursor_on_a_layer_with_one_molecule_missing": {"Ru(0001)": {"cell": "1.57 nm², with 126 atoms in the slab and its layer, 2×2 k-points and a cutoff of 510 eV", "doubts": ["Some of these results are doubtful; see the notes after them."], "not_searched": ["The products of scission of its Ru–chd bond didn't keep their bonds as DFT relaxed them."], "whole_molecule": {"held_by": "bonding of its Ru to the face's Ru and bonding of its C to the face's Ru", "shortest_distances_Å": {"its C to the face's Ru": 2.15, "its Ru to the face's Ru": 2.24}, "height_of_its_Ru_above_the_undisturbed_layer's_highest_heavy_atom_Å": -0.3, "bader_charge_of_the_bound_molecule_e": -0.66, "binding_energy_eV": {"r²SCAN+rVV10": -2.71, "rev-vdW-DF2": -2.13, "optB88-vdW": -2.13, "spread": "0.58 eV (21%)"}, "vibrations": "estimated", "desorption": {"log10_prefactor_per_second_at_250_C": 19.8, "log10_rate_constant_per_second": {"r²SCAN+rVV10": [-12.2, -6.1, -2.0], "rev-vdW-DF2": [-5.4, -0.5, 2.7], "optB88-vdW": [-5.4, -0.6, 2.7], "spread": [6.8, 5.6, 4.7]}}}, "fastest_reaction_by_r²SCAN+rVV10_at_250_C": {"equation": "Ru(cymene)(chd) → C₁₆H₂₁Ru* + H*, by C–H scission", "doubts": ["Some of these results are doubtful; see the notes after them."], "sort": "scission of one of its C–H bonds", "lengths_at_its_top_Å": {"C–H, parting": 1.53}, "barrier_eV": {"r²SCAN+rVV10": 0.43, "rev-vdW-DF2": 0.36, "optB88-vdW": 0.4, "spread": "0.07 eV (16%)"}, "reaction_energy_eV": {"r²SCAN+rVV10": -2.61, "rev-vdW-DF2": -2.06, "optB88-vdW": -2.05, "spread": "0.56 eV (21%)"}, "vibrations": "estimated", "log10_prefactor_per_second_at_250_C": 13.2, "notes_on_the_results": {"doubts": ["By r²SCAN+rVV10 at 250 °C its H could return within a second, so its rate holds only if that H is carried off.", "Its own way in had a hump, which isn't counted, since in the learned potential another pose gets to the face more easily. No path between the two was searched."]}}, "log10_rate_of_the_fastest_reaction_per_site_per_second": {"r²SCAN+rVV10": [4.2, 4.1, 4.1], "rev-vdW-DF2": [4.2, 4.1, 4.1], "optB88-vdW": [4.2, 4.1, 4.1], "spread": [0.0, 0.0, 0.0]}, "notes_on_the_results": {"doubts": ["The bound precursor comes within 2.9 Å of its periodic image, so its energy includes that contact."]}}, "SiOCH": "It wasn't calculated, since this layer isn't shown to stay at any of these temperatures, by any of the methods."}, "comparison": {"about": "These are calculated steps on ideal slabs, and no forecast of whether or where a film grows, even where the methods agree. A rule that we built on such steps called 22 of 50 published cases of selective deposition rightly (44%), where always saying “no selectivity” gets 25. What follows comes from the same states as the rates above. The precursor's uptake is how often an empty site gains it for at least a second. Where the bound molecule stays that long, every collision is assumed to count, less any that a calculated saddle before that state turns back. Otherwise it's the collisions times the chance of its likeliest reaction that leaves its central atom there. It has a range where a product can fall back or carry that atom off, or where the whole molecule, if it ignored its neighbours, would fill most sites but leaves within a second, as the further step that uses that state up takes a second or no time. Where r²SCAN+rVV10 has a by-product leave within that second, its calculated exit is the further step, and gives no range. By our own criterion the inhibitor stays where a lone molecule takes the layer's form within 100 s at 100 Pa, and then can't return to the gas within a second. A form that loses an H to a metal, or an acidic one to a bare metallic nitride's N or a metal's adsorbed O (whose hop to the metal is assumed), stays instead unless it's over 0.2 eV uphill in free energy, with that H adsorbed or gone as H₂ at 0.1 Pa, and always where we lack the H's energy. The layer is then taken to be complete, unless heat removes one of its molecules, or takes one over the top of a scission on a metal (other than a β hydrogen's), within a second, which may only thin it, and the precursor then has no rate. Nor has it where a form that wouldn't last crosses such a top, or loses one of two fragments other than H, sooner than it returns to the gas. Otherwise, where no form stays the surface is taken to be clean, though a few molecules may still break there, and where only another form does, whose layer wasn't calculated, the precursor has no rate. A layer is full by our own cut-off on what a further molecule gains, and a missing molecule's site is as it was before the inhibitor came. Further bonds, cross-links and reactions of a molecule's leftover ligands are left out, and only a few sorts of loss were searched. A form that has given off a by-product is assumed not to return, though on a hydroxylated oxide it might, by taking a neighbouring OH's proton.", "the_inhibitor's_fate": {"Ru(0001)": {"note": "These leave out its decomposition, which has no calculated rate.", "r²SCAN+rVV10": ["stays unless it decomposes", "stays unless it decomposes", "stays unless it decomposes"], "rev-vdW-DF2": ["stays unless it decomposes", "stays unless it decomposes", "stays unless it decomposes"], "optB88-vdW": ["stays unless it decomposes", "stays unless it decomposes", "stays unless it decomposes"]}, "SiOCH": {"r²SCAN+rVV10": ["doesn't stay by the paths that were found", "doesn't stay by the paths that were found", "doesn't stay"], "rev-vdW-DF2": ["doesn't stay by the paths that were found", "doesn't stay by the paths that were found", "doesn't stay"], "optB88-vdW": ["doesn't stay by the paths that were found", "doesn't stay by the paths that were found", "doesn't stay"], "HSE06-D3(BJ)": ["doesn't stay by the paths that were found", "doesn't stay by the paths that were found", "doesn't stay"], "ωB97M-V": ["doesn't stay by the paths that were found", "doesn't stay by the paths that were found", "doesn't stay"]}}, "log10_of_the_precursor's_uptake_on_Ru(0001)_over_that_on_SiOCH": {"without the inhibitor": {"r²SCAN+rVV10": ["8.4 to 13.7", "8.2 to 15.0", "8.0 to 15.8"], "rev-vdW-DF2": ["9.8 to 16.1", "9.3 to 16.9", "9.0 to 17.4"], "optB88-vdW": ["5.0 to 10.7", "5.4 to 12.5", "5.7 to 13.7"], "spread": [5.4, 4.4, 3.7]}}, "at_250_C": {"the inhibitor": "By r²SCAN+rVV10, on Ru(0001) the inhibitor stays unless it decomposes, and on SiOCH it doesn't stay by the paths that were found. On Ru(0001) one more molecule would still lower the free energy, by about 0.2 eV, so a real layer may be denser, and may block better. On Ru(0001) no rate is given for the layer's loss by heat. The film's own surface is like Ru(0001), so in this model further doses of the inhibitor would fare on the film as they do there.", "without the inhibitor": "By r²SCAN+rVV10, on Ru(0001) the precursor binds by 3.4 eV and stays, and is assumed to be taken up at every collision, which is an upper limit, as any barrier on its way in is left out. On Ru(0001) its bound state already has a bond far longer than in the gas, and so is partly reacted. On SiOCH the precursor is taken up by reacting (O–H* + Ru(cymene)(chd) → O–Ru(cymene)(chd·H)*), at under 10^-10 s⁻¹, or at about 10^-4 s⁻¹ if that product, which can fall back, is used up at once. On SiOCH that reaction may have an easier way than the one that is given, so the rate may be too low. Its calculated uptake is at least tenfold faster on Ru(0001) by all 3 methods."}}, "run_times": {"about": "Measured hours of all the calculations that this pair draws on, most of which other records share. A card is a GPU.", "programs": ["dft", "dft", "PET-MAD-S 1.6.0", "simple-dftd3 1.7"], "r²SCAN+rVV10": {"core_hours": 1688.04, "card_hours": 0.55}, "rev-vdW-DF2": {"core_hours": 184.25}, "optB88-vdW": {"core_hours": 202.13}, "HSE06-D3(BJ)": {"core_hours": 0.26, "card_hours": 0.13}, "ωB97M-V": {"core_hours": 0.64, "card_hours": 0.26}, "searches, and other runs": {"core_hours": 683.39, "card_hours": 0.32}}}